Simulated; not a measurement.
{"molecule": "SiH2F", "what": "The cross section and rate for the ionisation of fluorosilyl radical by electrons, with its polarisability, in the gas", "formula": "H2FSi", "about": "Each species is calculated as one molecule in vacuum, in its lowest form found. Molecules are chosen to fill series, and some have never been made.", "series": ["The ions of MH2F, in the gas", "The ions of SiFX2, in the gas", "The ions of SiH2X, in the gas", "The ions of SiHₙF, in the gas", "The ions of SiH₃₋ₙFₙ, in the gas", "The ions of SiH2Fₙ, in the gas"], "method": {"structure": "The lowest form found of the neutral, a doublet, from starts that the learned potential OrbMol-v2 proposed. It was relaxed in ωB97X-D3(BJ), in PySCF.", "cross_section": "The binary-encounter-Bethe (BEB) model of Kim and Rudd (Phys. Rev. A 50, 3954), a formula with no fitted constant, on the binding and kinetic energies of Hartree–Fock orbitals from PySCF 2.15.1. Those are in def2-TZVP. The level with the largest share (96%) of the orbital that ωB97X-D3(BJ)'s ion lacks is moved to ωB97M-V's vertical ionisation energy, as is any that lies above that, and the others keep Hartree–Fock's energies, which are often too deep. The rates depend strongly on those levels, so they're rougher than the peak. It's the total over all the ions that a collision gives, but leaves out excitation followed by autoionisation. Orbitals of like energies are listed together. Atoms beyond Ne have that basis uncontracted, and SBKJC core potentials, after Huo and Kim (Chem. Phys. Lett. 319, 576). Ionisation from those cores is left out.", "on_G₀W₀'s_levels": "The same sum, on ωB97X-D3(BJ)'s orbitals in that basis, with their binding energies from PySCF's G₀W₀ (density-fitted, by analytic continuation), and with no level moved. Each estimates a band of the photoelectron spectrum, without spin–orbit coupling, though beyond about 20 eV a real band often breaks up into satellites. Levels that DFT puts deeper than 40 eV only keep DFT's energies, and are marked so. A level's make-up is Löwdin's, in the free atoms' orbitals. Each spin has levels of its own, which only roughly stand for the ion's multiplets.", "dipole_and_polarisability": "ωB97M-V without its VV10 term, in PySCF, with all electrons in x2c-TZVPPall and diffuse functions. The polarisability is the electronic part alone, from the dipole in small static fields."}, "checks_against_measurements": ["On 13 measured peak cross sections of main-group molecules (etchants, CO2 and halides of Si, Ga, Ge and Sn), BEB on Hartree–Fock's levels is off by a mean of 1.54 Å² (20.6%), and it misses the limits that were set beforehand (20% in values, 50% in their differences, and 85% of those with the right sign). Its mean signed error is -9.8%, and its largest is 3.71 Å². Its differences between related molecules are 38% off, and 10 of the 11 that are clearly not zero have the right sign. On those 13, BEB on G₀W₀'s levels is off by 22.7%, and misses the limits too. On 7 more (alcohols, oxides of nitrogen and C2H2), which are too few to judge, the two are off by 12.5% and 20.6%, or 16.1% and 19.5% with a rough value for SiMe4.", "The rates, and the cross sections away from the peak, aren't checked.", "On 240 measured photoelectron bands up to 20 eV, of 50 small closed-shell molecules with no metal (matched in order), G₀W₀ is off by a mean of 0.24 eV (1.6%) and at most 1.0 eV, which passes the limit of 3% that was set beforehand. On 58 measured first bands of closed shells, many with heavy atoms, G₀W₀ is off by a mean of 0.15 eV (1.3%) and at most 0.5 eV, which passes the limit of 3% that was set beforehand. Radicals' aren't checked.", "On 16 measured polarisabilities (of hydrides, halides, three metallocenes and OsO4), ωB97M-V is off by a mean of 0.31 Å³ (3.6%), which passes the limit of 6% that was set beforehand, as do its trends. It had no case like this one, so this counts as unchecked."], "vertical_ionisation_energy_eV": {"ωB97M-V": 8.96, "PBE0-D3(BJ)": 9.21, "r²SCAN-D4": 9.26, "B2GP-PLYP-D3(BJ)": 9.09, "CCSD(T)": 9.09}, "Hartree–Fock_orbitals_[binding_eV,kinetic_eV,electrons]": [[9.7, 18.0, 1, "moved to the ionisation energy"], [13.2, 20.4, 1], [13.6, 21.0, 1], [16.4, 32.3, 1], [17.2, 41.2, 1], [17.7, 77.4, 1], [18.2, 76.5, 3], [20.5, 59.3, 1], [21.2, 50.5, 1], [43.1, 102.6, 2], [715.3, 1013.4, 2]], "BEB_cross_section_Å²": {"10 eV": 0.123, "12 eV": 0.36, "15 eV": 0.78, "20 eV": 1.65, "30 eV": 3.17, "50 eV": 4.36, "70 eV": 4.64, "100 eV": 4.55, "200 eV": 3.68, "500 eV": 2.21, "1000 eV": 1.35}, "its_peak": {"eV": 76, "Å²": 4.65}, "BEB_rate_coefficient_for_Maxwellian_electrons_m³_per_s": {"kT = 2 eV": {"value": 1.7e-16, "with_the_methods'_highest_and_lowest_ionisation_energies": [1.4e-16, 1.7e-16]}, "kT = 3 eV": {"value": 1.2e-15, "with_the_methods'_highest_and_lowest_ionisation_energies": [1e-15, 1.2e-15]}, "kT = 5 eV": {"value": 6.6e-15, "with_the_methods'_highest_and_lowest_ionisation_energies": [6.2e-15, 6.6e-15]}, "kT = 10 eV": {"value": 3.2e-14, "with_the_methods'_highest_and_lowest_ionisation_energies": [3.1e-14, 3.2e-14]}}, "on_G₀W₀'s_levels": {"G₀W₀_levels_[binding_eV,kinetic_eV,electrons,make-up]": [[9.3, 20.1, 1, "65% Si 3p"], [12.8, 26.6, 1, "57% H 1s, 25% Si 3p"], [13.2, 27.9, 1, "57% H 1s, 23% Si 3p"], [15.5, 63.2, 1, "69% F 2p"], [16.1, 65.6, 3, "73% F 2p"], [16.4, 66.5, 2, "75% F 2p"], [18.9, 46.6, 1, "48% F 2p, 28% Si 3s"], [19.3, 40.0, 1, "40% F 2p, 35% Si 3s"], [37.2, 102.9, 2, "87% F 2s"], [673.7, 1012.9, 2, "100% F 1s", "DFT's"]], "BEB_cross_section_Å²": {"10 eV": 0.0726, "12 eV": 0.281, "15 eV": 0.702, "20 eV": 1.7, "30 eV": 3.31, "50 eV": 4.6, "70 eV": 4.92, "100 eV": 4.85, "200 eV": 3.95, "500 eV": 2.38, "1000 eV": 1.46}, "its_peak": {"eV": 78, "Å²": 4.94}, "BEB_rate_coefficient_for_Maxwellian_electrons_m³_per_s": {"kT = 2 eV": 1.4e-16, "kT = 3 eV": 1e-15, "kT = 5 eV": 6.5e-15, "kT = 10 eV": 3.3e-14}, "agreement": "Its first level, at 9.29 eV, is 4% above ωB97M-V's vertical ionisation energy. Its peak is 6% above that on Hartree–Fock's levels, and its rate at kT = 3 eV is 10% below theirs."}, "in_ωB97M-V": {"dipole_moment_D": 1.23, "mean_polarisability_Å³": 4.71}, "atoms_in_ωB97X-D3(BJ)_Å": "Si 0.000 0.000 0.000; H -0.955 0.691 0.907; H -0.046 0.573 -1.372; F 1.484 0.230 0.580", "run_times": ["ωB97X-D3(BJ) relaxations of a neutral species, with its vibrations, and its single points in four functionals and with spin–orbit coupling, and its ions at that structure, its Hartree–Fock orbitals and its dipole in small fields, in PySCF (4 atoms): 75 s on 4 vCPUs (AMD EPYC).", "ωB97X-D3(BJ) single points of a neutral and its cation, with the neutral's Hartree–Fock orbitals and G0W0 levels, in PySCF (4 atoms): 9 s on 4 vCPUs (AMD EPYC)."]}